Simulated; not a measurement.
{"formula": "C10H24Br3HgN", "space_group": "P-1", "property": "orbital make-up of the electronic states", "method": {"name": "r²SCAN+rVV10, with Löwdin's projections of the states", "program": "our DFT code", "known_error": "In our tests on 61 crystals, our DFT code and VASP agreed within 0.05 eV on a centre and 1 point on a share nine times in ten, but another choice of orbitals often changes a share by 10 to 60% of itself, and typically moves a centre by 0.1 eV, or by 0.3 for an early metal's d and 0.7 for a metal's p."}, "notes": ["Our DFT code projects the states on free atoms' orbitals, made orthogonal by Löwdin's method, and our own script averages over energy, so counts and shares are approximate.", "A shell's centre is the mean energy of the middle 80% of its filled states, over all its element's atoms, and its marks are the means around their 10% and 90% points. Its count includes its share of the bonds, so a formally empty shell has one too.", "Energies are from the valence-band top, and states are counted down to −12 eV, or −17 for Hg 5d. A shell may have gaps between its marks, so its centre is a mean and needn't be a level. Weight in a distant band can pull a mark far out, and the centre too.", "The shares of the highest filled and the lowest empty state are means over any states that are degenerate with them. Those within 0.3 eV can differ, since a flatter band nearby can outweigh that state.", "These states are calculated without spin–orbit coupling, which would split Br 4p and Hg 5d.", "The remaining notes are on the crystal's structure and ground state.", "In a crystal of molecules, the gap in r²SCAN+rVV10 was typically 35 to 45% narrower than by G₀W₀ in our tests."], "caution": "Some of these results are doubtful; see the notes after them.", "structure": {"cell": {"a": 7.531, "b": 10.253, "c": 11.19, "alpha": 75.94, "beta": 70.35, "gamma": 84.98}, "sites": [["N", "2i", 0.07, 0.1849, 0.1988], ["H", "2i", -0.0017, 0.7905, 0.2589], ["H", "2i", -0.0012, 0.3399, 0.2996], ["H", "2i", 0.054, 0.3933, 0.8387], ["H", "2i", 0.0452, 0.9742, 0.6428], ["H", "2i", 0.0907, 0.6549, 0.8692], ["H", "2i", 0.0838, 0.1533, 0.9491], ["H", "2i", 0.0321, 0.1482, 0.4722], ["H", "2i", 0.1172, 0.9666, 0.7777], ["H", "2i", 0.1386, 0.6479, 0.2899], ["H", "2i", 0.1562, 0.8449, 0.9531], ["H", "2i", 0.148, 0.3441, 0.0335], ["H", "2i", 0.1868, 0.6088, 0.0693], ["H", "2i", 0.2054, 0.2688, 0.4369], ["H", "2i", 0.1877, 0.0377, 0.0936], ["H", "2i", 0.2424, 0.7898, 0.168], ["H", "2i", 0.2572, 0.7757, 0.5899], ["H", "2i", 0.2385, 0.3323, 0.2081], ["H", "2i", 0.2466, 0.0207, 0.2355], ["H", "2i", 0.3313, 0.7699, 0.7252], ["H", "2i", 0.2701, 0.1203, 0.3793], ["H", "2i", 0.3782, 0.9124, 0.5944], ["H", "2i", 0.4137, 0.2332, 0.9815], ["H", "2i", 0.4708, 0.2149, 0.126], ["H", "2i", 0.4784, 0.9158, 0.9572], ["Hg", "2i", 0.4609, 0.3887, 0.6708], ["C", "2i", 0.0302, 0.7826, 0.0052], ["C", "2i", 0.0238, 0.281, 0.0867], ["C", "2i", 0.0697, 0.672, 0.1128], ["C", "2i", 0.0948, 0.9061, 0.7164], ["C", "2i", 0.115, 0.7286, 0.2128], ["C", "2i", 0.1182, 0.2718, 0.2755], ["C", "2i", 0.1586, 0.1957, 0.3974], ["C", "2i", 0.2333, 0.0931, 0.1498], ["C", "2i", 0.2739, 0.8351, 0.654], ["C", "2i", 0.4188, 0.1625, 0.0704], ["Br", "2i", 0.2267, 0.508, 0.5338], ["Br", "2i", 0.4441, 0.5127, 0.8479], ["Br", "2i", 0.4385, 0.1323, 0.7145]], "relaxed_in": "r²SCAN+rVV10", "starting_structure": "a measured one from the Crystallography Open Database"}, "values": {"filled_shells": {"N 2p": {"electrons_per_atom": 3.0, "centre_eV": -6.72, "lower_mark_eV": -11.0, "upper_mark_eV": -3.0}, "H 1s": {"electrons_per_atom": 0.7, "centre_eV": -4.89, "lower_mark_eV": -9.9, "upper_mark_eV": -2.5}, "Hg 5d": {"electrons_per_atom": 10.0, "centre_eV": -5.4, "lower_mark_eV": -5.6, "upper_mark_eV": -3.9}, "C 2p": {"electrons_per_atom": 3.1, "centre_eV": -4.55, "lower_mark_eV": -8.2, "upper_mark_eV": -2.5}, "Br 4p": {"electrons_per_atom": 5.6, "centre_eV": -0.98, "lower_mark_eV": -3.4, "upper_mark_eV": -0.3}}, "shares_within_0.3_eV_of_the_valence_band_top_percent": {"Br 4p": 91, "Hg 5d": 6, "C 2p": 1, "the rest": 1}, "shares_within_0.3_eV_of_the_conduction_band_bottom_percent": {"Br 4p": 37, "H 1s": 2, "C 2p": 1, "the rest": 59}, "shares_of_the_highest_filled_state_percent": {"Br 4p": 92, "Hg 5d": 6, "C 2p": 1, "the rest": 1}, "shares_of_the_lowest_empty_state_percent": {"Br 4p": 34, "H 1s": 4, "C 2p": 2, "Hg 5d": 1, "the rest": 59}}, "ground_state": {"method": "r²SCAN+rVV10", "program": "our DFT code", "energy_above_hull_meV_per_atom": 62, "magnetic_order": "none"}, "notes_on_the_results": {"notes": ["What a shell has below the lowest energy that is counted, as in the 2s bands of N, O and F, is left out, so its count can be short. That limit may run through a band here, so the marks and centres of N 2p may depend on it.", "The rest of the states lies in shells that aren't named, such as most elements' outer s, or in no orbital, as between the atoms. At the conduction-band bottom it is so large that the named shells are a poor description. Most metals' empty p shells aren't projected on, so their neighbours' counts and shares take in part of that weight."]}, "run_times": {"this_property": ["Our DFT code, r²SCAN+rVV10 single point with density of states (78 atoms, 36 k-points, 288-point k-mesh for the density of states): 5.1 min on 16 vCPUs (Intel Xeon)."]}}